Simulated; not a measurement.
{"formula": "SrNb2As2", "space_group": "I4/mmm", "property": "Bader charges", "method": {"name": "r²SCAN, with Bader's analysis of the density", "program": "our DFT code", "known_error": "In our tests on over 100 crystals, our DFT code's and VASP's mean charges of an element differed by 0.01 e in the median, and by about 0.3 e at most, in perchlorates, where our DFT code's match a calculation with all the electrons."}, "notes": ["A Bader charge is not an oxidation state: in a salt it's usually smaller, and in an alloy it also counts how the atoms share the space.", "Our own script averages the atoms' charges, and gives any maximum of the density on a bond between two like atoms of a non-metal or metalloid to those atoms.", "Electrons between the atoms, as in an electride, count as an atom's unless the density has a maximum there."], "structure": {"cell": {"a": 4.032, "c": 13.648}, "sites": [["Sr", "2a", 0, 0, 0], ["Nb", "4d", 0, 0.5, 0.25], ["As", "4e", 0, 0, 0.3772]], "relaxed_in": "r²SCAN", "starting_structure": "a calculated one from the Alexandria database"}, "values": {"mean_charges_e": {"Sr": 1.45, "Nb": 0.74, "As": -1.46}, "mean_basin_volumes_Å3": {"Sr": 19.3, "Nb": 17.6, "As": 28.3}}, "ground_state": {"method": "r²SCAN", "program": "our DFT code", "energy_above_hull_meV_per_atom": 55, "magnetic_order": "none"}, "run_times": {"this_property": ["Our DFT code, r²SCAN single point with Bader charges (5 atoms, 800 k-points): 14 s on 4 vCPUs (AMD EPYC)."]}}